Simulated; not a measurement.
{"material": "amorphous SiO₂/largely crystalline HfO₂ with an oxide layer of Ra, at 3.6×10¹⁴ cations/cm²", "family": "thinner and thicker dipole layers between amorphous silica and largely crystalline hafnia", "design": {"dopant": "Ra", "codopant": null, "share": 50, "cations": 4}, "added_cations_1e14_per_cm2": {"Ra": 3.63}, "method": "Learned potentials made this structure. NEP89 quenched the two films, and PET-MAD relaxed them, and then, with every mass set to 25 u, melted the middle of the stack at 5000 K, held it at 3200 K for 4.5 ps, cooled it to 1400 K in 9 ps and then to 100 K, and relaxed it. r²SCAN at 500 eV (PAW, Γ point, dipole correction) then relaxed it for up to 12 steps, towards 0.12 eV/Å. Atoms tagged 0 stayed where the potentials put them, and those tagged 2 moved as one body. The undoped stacks' and crystalline oxides' values were calculated beforehand in the DFT code, with the same PAW files. A threshold shift is the vacuum step of a blank, which is the same stack with a layer of HfO₂, less this stack's. The blank's layer has as many cations as this one. What HSE06 adds to the blank is taken from a blank with eight. No cell was tested for whether bonds still join the silica to the hafnia.", "check_against_measurements": "At this dose the method failed its check. With La, Al and Y, mean shifts from the blank were 0.165 V off, where predicting no shift gives 0.166, though the three came out in the measured order. From the stack with no layer, which wasn't the check's zero, they were 0.05 V off. The measured values were interpolated or scaled from other doses, and the other elements and quantities are unchecked at this one. No measured shift was compared for Ra.", "limits": "There is no silicon channel, gate metal or fixed charge, and the layer was put at the interface by hand. The potentials have no explicit long-range electrostatics. PET-MAD's energies favour large dipoles more than r²SCAN's do, so it probably exaggerates differences between layers. The slab's free faces can set its gap. The melt's height is fixed by an assumed volume for each oxide, which the added thickness mostly repeats.", "note": "This is one small glass. Its step scatters from glass to glass by 0.6 to 1.2 V, depending on the layer, so only the mean of many is a prediction. A state's shares are as the DFT code divides it among the atoms, and another division would give other shares.", "zero_of_the_shifts": "The blank only adds HfO₂ to HfO₂, which should shift nothing, yet its vacuum step lies 0.21 ± 0.05 V from that of the stack with no layer, for an unknown cause. So the zero of these shifts is unsure by about that much, and those from the blank were mostly more negative than the measured ones.", "threshold_shift_of_all_cells_V": {"mean": -0.875, "standard_error": 0.082, "cells": 128, "mean_from_the_stack_with_no_layer": -0.662}, "r2SCAN": {"vacuum_step_hafnia_less_silica_eV": -0.366, "slab_gap_eV": 4.205, "highest_filled_state_shares": {"Si": 0.0, "O": 0.94, "Hf": 0.05, "Ra": 0.01}, "lowest_empty_state_shares": {"Si": 0.0, "O": 0.39, "Hf": 0.6, "Ra": 0.0}, "threshold_shift_V": -0.3, "largest_force_left_eV_per_angstrom": 0.08, "dopants": {"Ra": {"effective_coordination_number": 6.07, "oxygen_bond_angstrom": 2.826, "share_of_its_oxygens_on_Si": 0.45, "share_of_its_oxygens_on_Hf": 0.64}}, "Si_O_Si_bridges": 46, "oxygens_on_one_Si": 4, "O_O_bonds": 0}, "structure_from_the_learned_potentials": {"cell_angstrom": [10.5, 10.5, 28.0], "elements": "Si O Si O O O O O O Si O O Si O O O Si O O O Si O O O Si O O O O O Si O Si Si Si Si Si Si O O O O O Si Si O O O Si O O Si O Si Si O O Si O Si O O O O Si O O O O O Si O O O O Hf O O O O Hf O O Hf O Hf Hf O O O O O Hf O Hf O Hf O Hf Hf Hf O Hf O Hf O Hf O Hf O O Hf O O Hf O Hf O O O O O O Hf Hf Hf Hf O O O O Hf O O O O O O O O O Hf O O O Ra Ra Ra O O Ra O", "tags": "11010110011110111000000011111010111100011100100100101001100110111001000112222112122212121111211211121212221122211211221112111221122222221111221211111111", "positions_angstrom": [[7.462, 2.566, 11.917], [8.123, 1.863, 13.154], [9.562, 9.841, 6.402], [6.656, 6.701, 12.472], [8.583, 8.67, 5.794], [0.494, 8.46, 15.367], [1.315, 1.112, 11.666], [3.155, 3.699, 7.957], [9.185, 4.072, 5.697], [2.43, 6.085, 11.01], [1.284, 9.561, 10.074], [10.469, 9.491, 12.606], [7.557, 7.478, 9.537], [2.905, 9.26, 7.69], [3.789, 8.793, 10.088], [5.519, 3.258, 9.655], [2.721, 9.715, 9.258], [1.441, 1.63, 7.393], [7.373, 2.01, 5.877], [2.531, 6.176, 7.407], [7.741, 3.559, 6.328], [5.068, 5.57, 7.687], [2.299, 7.861, 5.466], [6.284, 1.317, 8.148], [1.168, 9.942, 11.687], [3.076, 0.787, 9.612], [9.164, 7.46, 9.816], [1.369, 2.843, 9.698], [5.822, 2.274, 12.081], [8.574, 0.166, 7.419], [6.671, 8.31, 12.139], [7.752, 3.458, 7.984], [3.744, 8.577, 11.7], [6.87, 2.56, 9.032], [2.279, 1.843, 10.575], [4.892, 3.233, 11.155], [7.122, 0.737, 6.892], [2.515, 6.272, 5.789], [0.587, 4.054, 7.412], [2.629, 9.532, 12.356], [3.381, 2.749, 11.347], [3.343, 5.496, 9.823], [2.121, 0.061, 5.489], [1.067, 1.28, 5.824], [6.571, 5.435, 11.47], [4.037, 5.784, 5.312], [10.129, 0.573, 5.489], [1.227, 6.951, 10.338], [3.575, 5.255, 8.241], [0.416, 9.106, 6.914], [7.775, 2.181, 10.344], [7.108, 8.424, 6.493], [7.551, 4.239, 11.974], [5.492, 5.781, 6.126], [1.964, 9.177, 6.364], [6.911, 8.54, 10.558], [5.166, 8.911, 12.381], [1.657, 3.068, 8.129], [7.347, 8.009, 8.052], [0.023, 4.957, 12.274], [6.946, 6.011, 9.984], [6.373, 9.893, 6.334], [3.353, 7.02, 11.97], [1.71, 5.038, 12.065], [10.179, 6.644, 10.712], [0.985, 2.749, 5.115], [1.237, 5.369, 5.241], [10.077, 6.633, 12.419], [6.233, 7.219, 5.86], [6.572, 4.59, 5.8], [0.334, 4.105, 5.812], [7.707, 9.042, 13.066], [4.803, 3.443, 15.48], [2.557, 8.191, 21.065], [0.794, 3.258, 22.88], [4.306, 7.077, 21.352], [6.051, 5.671, 20.866], [1.146, 3.47, 15.532], [5.855, 9.049, 17.815], [7.81, 0.451, 22.817], [4.448, 2.649, 17.235], [4.302, 3.262, 22.878], [0.8, 0.448, 22.823], [4.299, 1.826, 21.353], [9.602, 7.357, 17.457], [0.806, 7.074, 21.358], [9.491, 5.832, 18.767], [7.797, 3.26, 22.876], [8.055, 4.775, 17.945], [8.151, 9.763, 18.291], [9.849, 1.831, 17.035], [5.951, 1.27, 16.981], [9.548, 4.41, 22.453], [2.919, 9.09, 17.863], [6.235, 5.558, 18.726], [2.544, 0.414, 20.868], [9.516, 0.69, 18.638], [5.084, 4.769, 11.693], [9.304, 8.314, 14.249], [2.547, 4.409, 22.453], [2.442, 0.318, 18.729], [6.049, 2.942, 21.058], [0.99, 8.178, 17.254], [4.298, 5.701, 22.819], [0.795, 1.824, 21.351], [4.312, 8.509, 22.88], [6.302, 0.338, 18.684], [0.921, 6.986, 19.196], [6.05, 4.411, 22.447], [7.805, 8.51, 22.878], [6.056, 8.194, 21.056], [4.389, 7.893, 17.055], [10.0, 5.008, 10.698], [9.548, 5.67, 20.872], [2.449, 5.631, 18.751], [6.109, 6.606, 16.972], [9.558, 9.662, 22.449], [9.559, 8.192, 21.064], [4.524, 8.495, 15.293], [2.59, 1.487, 17.108], [8.278, 9.44, 15.6], [0.81, 8.507, 22.885], [0.553, 9.85, 18.255], [7.737, 8.125, 17.035], [1.053, 2.932, 17.364], [7.801, 1.826, 21.347], [6.058, 9.659, 22.448], [7.747, 6.966, 19.258], [0.88, 1.686, 19.238], [6.053, 0.417, 20.866], [7.796, 5.703, 22.825], [7.805, 7.077, 21.352], [4.302, 0.451, 22.821], [2.547, 2.938, 21.068], [9.554, 0.417, 20.862], [2.542, 5.666, 20.87], [2.904, 3.98, 17.772], [4.324, 1.21, 19.129], [4.3, 6.565, 19.087], [2.502, 6.687, 16.972], [0.8, 5.699, 22.83], [2.557, 9.66, 22.453], [7.79, 1.631, 19.262], [9.548, 2.944, 21.06], [8.332, 6.908, 15.178], [10.423, 1.497, 14.269], [7.501, 4.43, 15.31], [5.887, 0.16, 14.556], [5.497, 3.818, 18.394], [0.536, 4.552, 18.474], [2.925, 5.057, 14.705], [10.072, 3.964, 13.363]]}, "structure_after_r2SCAN": {"cell_angstrom": [10.5, 10.5, 28.0], "elements": "Si O Si O O O O O O Si O O Si O O O Si O O O Si O O O Si O O O O O Si O Si Si Si Si Si Si O O O O O Si Si O O O Si O O Si O Si Si O O Si O Si O O O O Si O O O O O Si O O O O Hf O O O O Hf O O Hf O Hf Hf O O O O O Hf O Hf O Hf O Hf Hf Hf O Hf O Hf O Hf O Hf O O Hf O O Hf O Hf O O O O O O Hf Hf Hf Hf O O O O Hf O O O O O O O O O Hf O O O Ra Ra Ra O O Ra O", "tags": "11010110011110111000000011111010111100011100100100101001100110111001000112222112122212121111211211121212221122211211221112111221122222221111221211111111", "positions_angstrom": [[7.663, 2.614, 11.868], [8.436, 1.923, 13.035], [9.562, 9.841, 6.402], [6.871, 6.739, 12.488], [8.583, 8.67, 5.794], [1.21, 8.91, 15.184], [1.604, 1.214, 11.662], [3.155, 3.699, 7.957], [9.185, 4.072, 5.697], [2.64, 6.227, 11.003], [1.505, 9.673, 10.038], [10.743, 9.663, 12.505], [7.752, 7.49, 9.51], [2.905, 9.26, 7.69], [4.077, 8.988, 9.992], [5.616, 3.301, 9.654], [2.915, 9.833, 9.216], [1.441, 1.63, 7.393], [7.373, 2.01, 5.877], [2.531, 6.176, 7.407], [7.741, 3.559, 6.328], [5.068, 5.57, 7.687], [2.299, 7.861, 5.466], [6.284, 1.317, 8.148], [1.473, 10.07, 11.636], [3.242, 0.928, 9.5], [9.38, 7.372, 9.591], [1.432, 2.872, 9.702], [6.015, 2.338, 12.076], [8.574, 0.166, 7.419], [6.988, 8.356, 12.183], [7.752, 3.458, 7.984], [4.083, 8.729, 11.605], [6.915, 2.542, 9.039], [2.477, 1.955, 10.524], [5.072, 3.309, 11.184], [7.122, 0.737, 6.892], [2.515, 6.272, 5.789], [0.587, 4.054, 7.412], [2.922, 9.619, 12.271], [3.545, 2.872, 11.304], [3.447, 5.495, 9.82], [2.121, 0.061, 5.489], [1.067, 1.28, 5.824], [6.771, 5.488, 11.47], [4.037, 5.784, 5.312], [10.129, 0.573, 5.489], [1.457, 7.071, 10.268], [3.575, 5.255, 8.241], [0.416, 9.106, 6.914], [7.876, 2.154, 10.289], [7.108, 8.424, 6.493], [7.762, 4.278, 11.874], [5.492, 5.781, 6.126], [1.964, 9.177, 6.364], [7.311, 8.57, 10.602], [5.498, 9.042, 12.294], [1.657, 3.068, 8.129], [7.347, 8.009, 8.052], [0.284, 5.192, 12.338], [7.086, 6.063, 9.971], [6.373, 9.893, 6.334], [3.686, 7.163, 11.82], [1.963, 5.291, 12.167], [10.407, 6.709, 10.608], [0.985, 2.749, 5.115], [1.237, 5.369, 5.241], [10.28, 6.852, 12.296], [6.233, 7.219, 5.86], [6.572, 4.59, 5.8], [0.334, 4.105, 5.812], [8.039, 9.033, 13.122], [5.602, 3.889, 15.268], [3.495, 8.662, 20.888], [1.732, 3.729, 22.703], [5.244, 7.548, 21.174], [6.99, 6.142, 20.689], [2.033, 3.858, 15.244], [6.707, 9.609, 17.452], [8.748, 0.922, 22.64], [5.31, 3.115, 17.008], [5.24, 3.733, 22.701], [1.739, 0.92, 22.646], [5.238, 2.297, 21.176], [10.52, 7.856, 17.344], [1.744, 7.546, 21.181], [10.427, 6.312, 18.605], [8.736, 3.731, 22.699], [8.967, 5.217, 17.898], [9.033, 10.243, 18.152], [10.743, 2.268, 16.871], [6.887, 1.807, 16.79], [10.486, 4.881, 22.276], [3.814, 9.592, 17.62], [7.168, 5.975, 18.593], [3.482, 0.885, 20.691], [10.438, 1.152, 18.483], [5.273, 4.848, 11.697], [9.887, 8.664, 14.172], [3.486, 4.88, 22.276], [3.348, 0.792, 18.538], [6.988, 3.413, 20.881], [1.859, 8.657, 17.024], [5.237, 6.172, 22.642], [1.734, 2.295, 21.174], [5.25, 8.98, 22.703], [7.218, 0.845, 18.461], [1.837, 7.442, 19.062], [6.989, 4.882, 22.27], [8.744, 8.981, 22.701], [6.995, 8.665, 20.879], [5.247, 8.272, 16.958], [10.317, 5.075, 10.736], [10.487, 6.141, 20.695], [3.325, 6.068, 18.57], [6.998, 7.066, 16.914], [10.497, 10.133, 22.272], [10.498, 8.663, 20.887], [5.225, 8.488, 15.107], [3.488, 1.922, 16.9], [9.028, 9.892, 15.46], [1.749, 8.978, 22.708], [1.46, 10.315, 18.078], [8.582, 8.545, 16.963], [1.961, 3.398, 17.071], [8.739, 2.297, 21.17], [6.997, 10.13, 22.271], [8.66, 7.477, 19.085], [1.805, 2.165, 19.06], [6.992, 0.888, 20.689], [8.735, 6.174, 22.648], [8.744, 7.548, 21.175], [5.241, 0.922, 22.644], [3.485, 3.409, 20.891], [10.493, 0.888, 20.684], [3.48, 6.137, 20.693], [3.782, 4.418, 17.593], [5.238, 1.678, 18.951], [5.187, 7.031, 18.928], [3.336, 7.14, 16.845], [1.738, 6.17, 22.653], [3.496, 10.131, 22.276], [8.714, 2.114, 19.088], [10.486, 3.415, 20.882], [9.105, 7.277, 15.267], [10.89, 1.793, 14.223], [8.232, 4.754, 15.305], [6.514, 0.386, 14.513], [6.378, 4.302, 18.138], [1.426, 5.046, 18.172], [3.821, 5.68, 14.504], [10.25, 4.291, 13.466]]}, "run_times": ["melt and quench of 2 cells with the learned potential PET-MAD, 64 runs (152 atoms): 1,861 to 4,522 s each on 4 vCPUs (AMD EPYC, Intel Xeon).", "r²SCAN relaxation, 128 runs (152 atoms): 225 to 1,373 s each on 16 vCPUs (AMD EPYC, Intel Xeon).", "HSE06 single point, 4 runs (152 atoms): 377 to 443 s each on 16 vCPUs (AMD EPYC)."]}